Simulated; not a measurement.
{"formula": "Cu2ZnB2O6", "space_group": "P2_1/c", "property": "effective masses", "method": {"name": "r²SCAN without spin–orbit coupling or phonons, as the bare bands' conductivity masses, averaged over each edge's carriers at 300 K", "program": "The DFT code and BoltzTraP2 26.3.1", "known_error": "We have no test on magnets or on bands as narrow as its electrons' and holes', whose masses depend strongly on the functional, and whose real carriers often hop as small polarons."}, "notes": ["A carrier's mass is the harmonic mean over directions.", "The distance to the next band is the least at one k-point, among the states within 0.1 eV of the edge.", "The moments are held in their order, which a real crystal may have lost at 300 K. Another order, even of nearly the same energy, can halve or double a heavy mass.", "Values are capped at 50 mₑ. A heavier mass is only rough, and the interpolation's noise can make it far too light.", "Coordinates of k are in the reciprocal axes of the conventional cell.", "The remaining notes are on the crystal's structure and ground state.", "r²SCAN can choose the wrong magnetic order, or give one to a crystal that really has none."], "caution": "Some of these results are doubtful; see the notes after them.", "structure": {"cell": {"a": 3.284, "b": 14.832, "c": 9.229, "beta": 96}, "sites": [["Cu", "4e", 0.1531, 0.2393, 0.1243], ["Cu", "4e", 0.1958, 0.0437, 0.6367], ["Zn", "4e", 0.2725, 0.6387, 0.6353], ["B", "4e", 0.3141, 0.6521, 0.0958], ["B", "4e", 0.3382, 0.079, 0.166], ["O", "4e", 0.1367, 0.1156, 0.0443], ["O", "4e", 0.1733, 0.573, 0.037], ["O", "4e", 0.1919, 0.1561, 0.7376], ["O", "4e", 0.2684, 0.7336, 0.0305], ["O", "4e", 0.4026, 0.507, 0.704], ["O", "4e", 0.4764, 0.1512, 0.2632]], "relaxed_in": "r²SCAN", "starting_structure": "a calculated one from the Materials Cloud three-dimensional crystals database, as copied in the data set Massive Atomic Diversity"}, "values": {"electron_mass_mₑ": 16, "electron_masses_by_direction_mₑ": {"along b": 9.4, "at 18° from [101]": 12, "at 32° from a": "over 50"}, "electron_density_of_states_mass_mₑ": 18, "effective_density_of_conduction_states_at_300_K_per_cm3": 1.9e+21, "conduction_bottom_at": "zone-boundary point k = (0.5, 0, 0)", "distance_to_the_next_conduction_band_of_its_spin_eV": 0.0, "hole_mass_mₑ": 5.6, "hole_masses_by_direction_mₑ": {"along b": 2.0, "at 13° from the normal to the bc plane": 43, "at 13° from c": "over 50"}, "hole_density_of_states_mass_mₑ": 9.0, "effective_density_of_valence_states_at_300_K_per_cm3": 6.8e+20, "valence_top_at": "zone-boundary point k = (0.5, 0, 0)", "distance_to_the_next_valence_band_of_its_spin_eV": 0.0}, "ground_state": {"method": "r²SCAN", "program": "dft", "energy_above_hull_meV_per_atom": 56, "magnetic_order": "antiferromagnetic"}, "notes_on_the_results": {"notes": ["Electrons, whose edge lies at the zone-boundary point k = (0.5, 0, 0): 9.43 mₑ along b, 12.3 at 18° from [101] and 220 at 32° from a, with a harmonic mean of 15.6. Their density-of-states mass, with all bands and valleys, is 17.7 mₑ. At the edge's own wavevector, the next band of its spin lies 0.07 eV higher. Among the states within 0.1 eV of the edge, that vertical distance falls to zero.", "Holes, whose edge lies at the zone-boundary point k = (0.5, 0, 0): 2.00 mₑ along b, 42.8 at 13° from the normal to the bc plane and 77 at 13° from c, with a harmonic mean of 5.59. Their density-of-states mass, with all bands and valleys, is 8.98 mₑ. At the edge's own wavevector, the next band of its spin lies 0.20 eV lower. Among the states within 0.1 eV of the edge, that vertical distance falls to zero.", "HSE06 puts the conduction bottom at Γ, so the electrons' masses may differ from these.", "The gap of these bands, 1.57 eV, is well under HSE06's, 3.98, but HSE06 can overstate the gaps of such compounds, so either may be the nearer.", "The remaining notes are on the crystal's structure and ground state.", "Without a U, the gap in r²SCAN of a compound with moments on an open d shell can be several times too narrow."]}, "run_times": {"this_property": ["r²SCAN single point with band energies, 11 runs (44 atoms, 96 k-points, spin-polarised): from 82 s (bands at 2 k-points) to 4.4 min (bands at 128 k-points) on 16 vCPUs (AMD EPYC), summing to 38 min.", "BoltzTraP2, band interpolation and Boltzmann transport (44 atoms, 24 bands, 598 irreducible k-points): 30 s on 4 vCPUs (AMD EPYC).", "Together these used 10 vCPU-hours."]}}